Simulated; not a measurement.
{"formula": "MgMnO2", "space_group": "R-3m", "property": "magnetic ground state among collinear orders", "method": {"name": "r²SCAN+U (U = 1.7 eV on Mn)", "program": "dft", "known_error": "On oxides and halides with a U in our tests, it told rightly whether a magnet has a net moment or is an antiferromagnet in 158 of 184, missed measured ordered moments by 0.3 μB on average, and gave an order to 10 of 11 that really have none. Its competing phases and elements may have used one too. Put on one zero, their energies agreed within 0.13 meV per atom in nine of ten, but about one magnetic run in fifty ended in another state."}, "notes": ["The moments are spins alone, and a site's is that within a sphere whose radius is about 0.4 of its atom's shortest bond.", "In our tests on oxides of divalent Mn or Ni, the gap in r²SCAN with a U was mostly too narrow, by up to 1.8 eV."], "caution": "Some of these results are doubtful; see the notes after them.", "structure": {"cell": {"a": 3.049, "c": 15.12}, "sites": [["Mg", "3a", 0, 0, 0], ["Mn", "3b", 0, 0, 0.5], ["O", "6c", 0, 0, 0.2553]], "relaxed_in": "r²SCAN+U (U = 1.7 eV on Mn)", "starting_structure": "a calculated one from the Alexandria database"}, "values": {"magnetic_order": "antiferromagnetic", "kind_of_order_is_decided_in_this_method": true, "net_moment_μB_per_formula_unit": 0.0, "site_moments_μB": {"Mn": [4.24, -4.24], "O": [0.04, -0.04]}, "list_of_orders": [{"order": "the ground state's order (spins opposed in 2/3 of the Mn–Mn pairs at 3.06 Å, 1/3 at 5.30 Å and 1/3 at 5.33 Å)", "energy_meV_per_magnetic_atom": -40}, {"order": "spins opposed in 2/3 of the Mn–Mn pairs at 3.06 Å, 1/3 at 5.30 Å and half at 5.33 Å", "energy_meV_per_magnetic_atom": -39}, {"order": "spins opposed in 2/3 of the Mn–Mn pairs at 3.06 Å, 2/3 at 5.30 Å and 1/3 at 5.33 Å", "energy_meV_per_magnetic_atom": -39}, {"order": "spins opposed in 2/3 of the Mn–Mn pairs at 3.06 Å, 1/3 at 5.30 Å and 2/3 at 5.33 Å", "energy_meV_per_magnetic_atom": -39}, {"order": "parallel spins", "energy_meV_per_magnetic_atom": 0}]}, "ground_state": {"method": "r²SCAN+U", "program": "dft", "energy_above_hull_meV_per_atom": 18}, "notes_on_the_results": {"notes": ["By their coarse meshes of k-points, the list's energies can be several meV off.", "Spins are opposed in 2/3 of the Mn–Mn pairs at 3.05 Å. The spins form (110) layers 1.5 Å apart, two up and two down.", "This is the lowest state found from nine collinear starts. The list's distances and energies, per Mn, are from rougher runs with fewer k-points, on the structure relaxed from parallel spins. With the two compared states relaxed and with the full k-points, this state lies 43 meV per Mn below parallel spins. The list leaves out further states, from −38 up.", "By our own fit to the orders' energies, the Mn–Mn pairs at 3.06 Å favour opposed spins, yet this order has 1/3 of them parallel. So a non-collinear order, which this search leaves out, is likely to be lower on the undistorted crystal, although this order's distortion can make up for that.", "In its magnetic order, a distortion shifts atoms by up to 0.03 Å, which is averaged out in the structure that is given. Before that averaging, Mn has 6 O (2 at 2.20, 2 at 2.21 and 2 at 2.23 Å)."]}}